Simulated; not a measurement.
{"formula": "EuAl4", "space_group": "I4/mmm", "property": "relaxed structure and formation energy", "method": {"name": "r²SCAN", "program": "dft", "known_error": "On alloys and other crystals with few anions or none in our tests, it missed measured formation enthalpies by 0.05 eV per atom and volumes by 1.5% on average. Its competing phases and elements may have used one too. Put on one zero, their energies agreed within 0.13 meV per atom in nine of ten, but about one magnetic run in fifty ended in another state."}, "notes": ["A learned potential took the relaxation's first steps, and DFT finished it. No distortion of lower symmetry was looked for, except any that an order of spins or orbitals brings, so the crystal may be unstable against one.", "The hull is built from a list of measured and predicted phases of these elements, in the same method. Most of those were relaxed by a learned potential and then loosely by DFT, which in a few left the potential's cell as it was.", "The states at the Fermi level are averaged over about 0.1 eV.", "A label such as Al1 counts that element's sites, in the structure's order.", "The formation energy is relative to distorted bcc Eu (antiferromagnetic in r²SCAN) and fcc Al.", "r²SCAN puts Eu's filled 4f levels too high, which narrows the gap of a compound of divalent Eu or closes it, and its volume can be 5% too small.", "r²SCAN can choose the wrong magnetic order in a metal."], "caution": "Some of these results are doubtful; see the notes after them.", "structure": {"cell": {"a": 4.339, "c": 11.163}, "sites": [["Eu", "2a", 0, 0, 0], ["Al", "4d", 0, 0.5, 0.25], ["Al", "4e", 0, 0, 0.3859]], "relaxed_in": "r²SCAN", "before_relaxation": {"source": "a calculated one from the Materials Project", "space_group": "I4/mmm", "cell": {"a": 4.336, "c": 11.192}, "sites": [["Eu", "2a", 0, 0, 0], ["Al", "4d", 0, 0.5, 0.25], ["Al", "4e", 0, 0, 0.3858]]}}, "values": {"formation_energy_eV_per_atom": -0.316, "energy_above_hull_meV_per_atom": 0, "cohesive_energy_eV_per_atom": 3.63, "band_gap_eV": 0.0, "states_at_fermi_level_per_eV_per_atom": 0.31, "unenhanced_sommerfeld_coefficient_mJ_per_K2_per_mol_of_atoms": 0.72, "density_g_per_cm3": 4.11, "volume_Å3_per_atom": 21.02, "magnetic_order": "ferromagnetic", "kind_of_order_is_decided_in_this_method": false, "net_moment_μB_per_formula_unit": 7.02, "dimensions_of_bonding": 3, "is_polar": false, "nearest_neighbours_Å": {"Al–Al": 2.55, "Eu–Al": 3.32}, "neighbours": {"Eu": "16 Al (8 at 3.32 and 8 at 3.53 Å)", "Al1": "8 Al (4 at 2.65 and 4 at 3.07 Å) and 4 Eu at 3.53 Å [distorted cuboctahedron]", "Al2": "5 Al (1 at 2.55 and 4 at 2.65 Å) and 4 Eu at 3.32 Å"}, "lowest_mixture_of_other_formulas": [{"formula": "Eu3Al11", "space_group": "Immm", "share_of_atoms": 0.933, "formation_energy_eV_per_atom": -0.323, "structure_is_by_analogy": true}, {"formula": "Al", "share_of_atoms": 0.067}], "energy_above_that_mixture_meV_per_atom": -14}, "measured": ["The measured magnetic order is antiferromagnetic, in a helical pattern, at 7 K, by resonant magnetic x-ray scattering, on a single crystal (Vibhakar et al., arXiv:2403.10159, 2024).", "The measured Néel temperature is 15.4 K, by neutron diffraction, on a single crystal (quoted by Vibhakar et al., arXiv:2403.10159, 2024).", "A real order can be non-collinear, or repeat over a longer distance than any of the few arrangements that are calculated.", "Measured: density 3.997 g/cm³ (X-ray density).", "Measured: saturation moment per atom 1.4 μB (tetragonal BaAl4-type, single crystal, 1.8 K, magnetisation isotherms up to 7 T).", "Measured: saturation moment per atom 1.36 μB (tetragonal BaAl4-type, single crystal, in a saturating field, 2 K, magnetisation versus field)."], "notes_on_the_results": {"notes": ["Learned potentials relaxed some other structures of this formula and put them higher, and DFT didn't calculate them. The nearest are in space groups Imma and C2/m, and are estimated to lie about 70 and 75 meV per atom higher.", "The relaxed crystal is itself among the listed phases, one from the Materials Project, and the Materials Project or the COD lists a sample in its space group.", "The magnetic order is undecided, since the lowest states are too close to rank with confidence."]}, "run_times": {"relaxation_and_ground_state": ["r²SCAN single point, 6 runs (spin-polarised): from 6 s (5 atoms, 100 k-points) to 13 s (5 atoms, 1,024 k-points) on 4 vCPUs (AMD EPYC), summing to 49 s.", "r²SCAN single point, 5 runs (spin-polarised): from 6 s (10 atoms, 256 k-points, light settings) to 28 s (20 atoms, 256 k-points) on 16 vCPUs (AMD EPYC), summing to 67 s.", "r²SCAN relaxation (5 atoms, 400 k-points, spin-polarised, 4 steps): 13 s on 4 vCPUs (AMD EPYC).", "r²SCAN relaxation, 4 runs (spin-polarised): from 7 s (5 atoms, 1,024 k-points, 6 steps) to 33 s (20 atoms, 256 k-points, 5 steps) on 16 vCPUs (AMD EPYC), summing to 62 s.", "r²SCAN single point with band energies (5 atoms, 1,024 k-points, bands at 184 k-points, spin-polarised): 8 s on 16 vCPUs (AMD EPYC).", "Together these used 41 vCPU-minutes."]}}